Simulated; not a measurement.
{"formula": "BaSr4H10", "space_group": "R-3m", "property": "relaxed structure and formation energy", "method": {"name": "r²SCAN", "program": "dft", "known_error": "On compounds other than oxides and halides in our tests, it missed measured formation enthalpies by 0.06 eV per atom and volumes by 1.6% on average. Its competing phases and elements may have used any of our builds. Put on one zero, their energies agreed within 0.13 meV per atom in nine of ten, but about one magnetic run in fifty ended in another state."}, "notes": ["A learned potential took the relaxation's first steps, and DFT finished it. No distortion of lower symmetry was looked for, except any that an order of spins or orbitals brings, so the crystal may be unstable against one.", "The hull is built from a list of measured and predicted phases of these elements, in the same method. Most of those were relaxed by a learned potential and then loosely by DFT, which in a few left the potential's cell as it was.", "The formation energy leaves out zero-point energy, which matters with so much hydrogen.", "A label such as Sr1 counts that element's sites, in the structure's order.", "The formation energy is relative to bcc Ba, fcc Sr (ferromagnetic in r²SCAN, unlike the real metal; the moments lower that metal by about 8 meV per Sr atom) and H₂ molecules.", "Our list of phases has no other structure of this formula, so none was compared.", "The gap in r²SCAN is typically 20 to 30% too narrow, by our tests."], "structure": {"cell": {"a": 4.212, "c": 51.565}, "sites": [["Ba", "3a", 0, 0, 0], ["Sr", "6c", 0, 0, 0.1992], ["Sr", "6c", 0, 0, 0.4025], ["H", "6c", 0, 0, 0.0531], ["H", "6c", 0, 0, 0.1501], ["H", "6c", 0, 0, 0.2482], ["H", "6c", 0, 0, 0.3533], ["H", "6c", 0, 0, 0.4516]], "relaxed_in": "r²SCAN", "before_relaxation": {"source": "a calculated one from the Alexandria database", "space_group": "R-3m", "cell": {"a": 4.195, "c": 51.356}, "sites": [["Ba", "3a", 0, 0, 0], ["Sr", "6c", 0, 0, 0.1992], ["Sr", "6c", 0, 0, 0.4026], ["H", "6c", 0, 0, 0.0532], ["H", "6c", 0, 0, 0.15], ["H", "6c", 0, 0, 0.2482], ["H", "6c", 0, 0, 0.3534], ["H", "6c", 0, 0, 0.4516]]}}, "values": {"formation_energy_eV_per_atom": -0.617, "energy_above_hull_meV_per_atom": 39, "cohesive_energy_eV_per_atom": 2.79, "band_gap_eV": 1.21, "gap_is_direct": false, "least_direct_gap_eV": 2.61, "density_g_per_cm3": 3.13, "volume_Å3_per_atom": 17.6, "magnetic_order": "none", "dimensions_of_bonding": 3, "is_polar": false, "nearest_neighbours_Å": {"Sr–H": 2.53, "Ba–H": 2.64}, "neighbours": {"Ba": "8 H (6 at 2.64 and 2 at 2.74 Å) [BaH₈ cube]", "Sr1 and Sr2": "8 H at 2.53 to 2.57 Å [SrH₈ cube]", "H1": "3 Sr at 2.57 Å and 1 Ba at 2.74 Å", "H2, H3 and H5": "4 Sr at 2.53 to 2.57 Å", "H4": "1 Sr at 2.54 Å and 3 Ba at 2.64 Å"}, "lowest_mixture_of_other_formulas": [{"formula": "SrH2", "space_group": "Pnma", "share_of_atoms": 0.8, "formation_energy_eV_per_atom": -0.661, "structure_is_from": "the Materials Project"}, {"formula": "BaH2", "space_group": "Pnma", "share_of_atoms": 0.2, "formation_energy_eV_per_atom": -0.637, "structure_is_from": "the Materials Project"}], "energy_above_that_mixture_meV_per_atom": 39}, "notes_on_the_results": {"notes": ["Through its 8 H, Ba shares edges with 6 Ba and 6 Sr. Through its 8 H, Sr1 shares edges with 12 Sr. Through its 8 H, Sr2 shares edges with 3 Ba and 9 Sr.", "The relaxed crystal is itself among the listed phases, one from Alexandria.", "No moments survive from a start with parallel spins.", "The band gap is indirect, from Γ to the zone-boundary point k = (0, 0.5, 1). The least direct gap lies at the zone-boundary point k = (0, 0.5, 1). Here k is in the reciprocal axes of the conventional cell."]}, "run_times": {"relaxation_and_ground_state": ["The learned potential PET-MAD, first guess at the structure, which DFT may not use (15 atoms): 12 s on 4 vCPUs (Intel Xeon).", "r²SCAN single point, 2 runs (15 atoms): 10 s (49 k-points, spin-polarised) and 14 s (196 k-points) on 4 vCPUs (Intel Xeon).", "r²SCAN relaxation (15 atoms, 49 k-points, 4 steps): 12 s on 4 vCPUs (Intel Xeon).", "r²SCAN single point with band energies, 2 runs (15 atoms, 49 k-points): 10 s (bands at 8 k-points) and 13 s (bands at 28 k-points) on 4 vCPUs (Intel Xeon).", "Together these used 4.7 vCPU-minutes."]}}